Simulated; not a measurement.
{"formula": "BaPt3Ga5", "space_group": "Cmcm", "property": "optical response and colour of a metal", "method": {"name": "r²SCAN", "program": "dft", "known_error": "In our tests on 21 metals, its reflectance near 633 nm missed the measured one by 4 percentage points in the median, but by 19 to 28 in copper, TiN and AuAl₂, and in an earlier test by 38 in VN."}, "notes": ["The spectrum is that of independent particles, without local fields or spin–orbit coupling. The free electrons' damping isn't calculated, but taken as 0.1 eV. The transitions between bands are smeared by 0.1 eV, and their lifetimes, which would smooth peaks and dips, are left out.", "A reflectance is a flat surface's at normal incidence, and the colour is that of its mirror reflection in daylight. They and ε are means over polarisations. The film is free-standing and has that mean ε, and the sunlight is AM1.5G. The sphere is far smaller than the wavelength, and a value for a range is a mean over photon energy. The dip is the lowest clear local minimum from 390 to 750 nm, and its place is only rough.", "The lowest plasmon is taken as the first energy at which ε₁ rises through zero with an ε₂ under 2, or under 5 if that zero is sharp. The strongest peak of energy loss can lie far higher. Over 8 eV ε₁ often grazes zero, so the plasmon can be many eV wide, and another zero could have counted. Its energy hasn't been tested against measurement."], "structure": {"cell": {"a": 4.196, "b": 12.92, "c": 12.929}, "sites": [["Ba", "4c", 0, 0.1713, 0.25], ["Pt", "4c", 0, 0.8863, 0.25], ["Pt", "8f", 0, 0.3884, 0.5319], ["Ga", "4a", 0, 0, 0], ["Ga", "8f", 0, 0.2001, 0.5657], ["Ga", "8f", 0, 0.4527, 0.1531]], "relaxed_in": "r²SCAN", "starting_structure": "a calculated one from the Alexandria database"}, "values": {"unscreened_plasma_energy_of_free_electrons_eV": 4.35, "least_unscreened_plasma_energy_over_polarisations_eV": 2.54, "polarisation_of_plasmon_and_onset": "along a", "lowest_plasmon_eV": 12.9, "interband_onset_eV": null, "reflectance_percent": {"450 nm": 46, "550 nm": 52, "633 nm": 64, "650 nm": 66}, "permittivity_at_633_nm": {"ε1": -7.2, "ε2": 13}, "dip_in_reflectance": {"wavelength_nm": 400, "reflectance_percent": 42}, "interband_ε2": {"0.5 eV": 63, "0.75 eV": 47, "1 eV": 39, "1.25 eV": 29, "1.5 eV": 21, "2 eV": 12, "3 eV": 9.8, "5 eV": 6.1}, "plasmonic_quality_−ε1/ε2_at_633_nm": 0.56, "colour_CIELAB": {"L*": 78, "a*": 7, "b*": 9, "C*": 11}, "sunlight_absorbed_by_an_opaque_piece_percent": 37, "daylight_through_a_10_nm_film_percent": 36, "width_of_hyperbolic_range_eV": 0.0, "absorption_of_a_small_sphere_in_water_um2_per_um3": {"400 to 700 nm": 23, "700 to 1350 nm": 4.4}, "mean_interband_ε2_from_800_to_2500_nm": 38}, "ground_state": {"method": "r²SCAN", "program": "dft", "energy_above_hull_meV_per_atom": 26, "magnetic_order": "none"}, "notes_on_the_results": {"notes": ["The free electrons' plasma energy is 4.35 eV (5.8 along a, 2.5 along b and 4.1 along c). The plasmon is given for light polarised along a, where the crystal conducts best. That polarisation's ε₁ first rises through zero at 2.45 eV, but with an ε₂ of 9.5 that is too damped to count as a plasmon. The lowest zero that is sharp, or has little loss, is the plasmon at 12.90 eV.", "For light polarised along a, the ε₂ of the transitions between bands is already over 1 at 0.3 eV, the lowest energy that is looked at, so no onset is given. A clear window, in which it stays under 1 just above the plasmon, is looked for only where the plasmon lies under 5 eV.", "At 633 nm, by axis, ε is −9.1 + 8.8i along a, −2.9 + 20i along b and −9.5 + 9.7i along c. Depending on the polarisation, it reflects 67% along a, 57% along b and 67% along c, a contrast of 11 points by the unrounded values.", "The absorption of a small sphere of it in water has no strong, clear peak between 0.5 and 5 eV, but rises to 74 μm² per μm³ by 5 eV. The sphere's plasmon needs ε₁ near −3.5 and a small ε₂.", "From 0.69 eV to 1.70 eV, ε₁ is negative for one polarisation and positive for another, and that is the widest of several such stretches. But to count as hyperbolic it has to be larger in size than ε₂ in both, and no such range is 0.05 eV wide. Within that stretch it comes nearest at 0.88 eV, where ε is −40 + 39i along a, 6.7 + 38i along b and −30 + 61i along c."]}, "run_times": {"this_property": ["r²SCAN single point with independent-particle optics (18 atoms, 192 k-points, 273 bands, k·p interpolation between the k-points): 1.9 min on 16 vCPUs (AMD EPYC)."]}}